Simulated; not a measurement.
{"formula": "Mg3Ag7Ga2", "space_group": "I4/mmm", "property": "optical response and colour of a metal", "method": {"name": "r²SCAN", "program": "dft", "known_error": "In our tests on 21 metals, its reflectance near 633 nm missed the measured one by 4 percentage points in the median, but by 19 to 28 in copper, TiN and AuAl₂, and in an earlier test by 38 in VN."}, "notes": ["The spectrum is that of independent particles, without local fields or spin–orbit coupling. The free electrons' damping isn't calculated, but taken as 0.1 eV. The transitions between bands are smeared by 0.1 eV, and their lifetimes, which would smooth peaks and dips, are left out.", "A reflectance is a flat surface's at normal incidence, and the colour is that of its mirror reflection in daylight. They and ε are means over polarisations. The film is free-standing and has that mean ε, and the sunlight is AM1.5G. The sphere is far smaller than the wavelength, and a value for a range is a mean over photon energy. The dip is the lowest clear local minimum from 390 to 750 nm, and its place is only rough.", "r²SCAN puts the filled d bands of Ag too high, so any transitions from them begin too low, in a true metal by some tenths of an eV.", "The lowest plasmon is taken as the first energy at which ε₁ rises through zero with an ε₂ under 2, or under 5 if that zero is sharp. The strongest peak of energy loss can lie far higher. Over 8 eV ε₁ often grazes zero, so the plasmon can be many eV wide, and another zero could have counted. Its energy hasn't been tested against measurement."], "caution": "The crystal's structure or ground state is in some doubt; see the notes after the results.", "values": {"unscreened_plasma_energy_of_free_electrons_eV": 7.32, "polarisation_of_plasmon_and_onset": "none, as they are those of the mean ε", "lowest_plasmon_eV": 9.33, "interband_onset_eV": null, "reflectance_percent": {"450 nm": 68, "550 nm": 76, "633 nm": 75, "650 nm": 75}, "permittivity_at_633_nm": {"ε1": -17, "ε2": 15}, "dip_in_reflectance": {"wavelength_nm": 410, "reflectance_percent": 61}, "interband_ε2": {"0.5 eV": 93, "0.75 eV": 43, "1 eV": 17, "1.25 eV": 15, "1.5 eV": 15, "2 eV": 14, "3 eV": 8.2, "5 eV": 2.8}, "plasmonic_quality_−ε1/ε2_at_633_nm": 1.1, "colour_CIELAB": {"L*": 89, "a*": -1, "b*": 6, "C*": 6}, "sunlight_absorbed_by_an_opaque_piece_percent": 21, "daylight_through_a_10_nm_film_percent": 28, "width_of_hyperbolic_range_eV": 0.0, "absorption_of_a_small_sphere_in_water_um2_per_um3": {"400 to 700 nm": 18, "700 to 1350 nm": 2.7}, "mean_interband_ε2_from_800_to_2500_nm": 30}, "structure": {"cell": {"a": 4.209, "c": 23.417}, "sites": [["Mg", "2a", 0, 0, 0], ["Mg", "4e", 0, 0, 0.1677], ["Ag", "2b", 0, 0, 0.5], ["Ag", "4d", 0, 0.5, 0.25], ["Ag", "8g", 0, 0.5, 0.0859], ["Ga", "4e", 0, 0, 0.3317]], "relaxed_in": "r²SCAN", "starting_structure": "a calculated one from the Alexandria database"}, "ground_state": {"method": "r²SCAN", "program": "dft", "energy_above_hull_meV_per_atom": 14, "magnetic_order": "none"}, "notes_on_the_results": {"notes": ["With the transitions between bands, the lowest plasmon lies at 9.33 eV, where the mean ε₁ rises through zero and ε₂, with the free electrons' part, is 1.6.", "The mean ε₂ of the transitions between bands is already over 1 at 0.3 eV, the lowest energy that is looked at, so no onset is given. A clear window, in which it stays under 1 just above the plasmon, is looked for only where the plasmon lies under 5 eV.", "At 633 nm, depending on the polarisation, it reflects 73% across c and 78% along c, a contrast of 5 points.", "Between 0.5 and 5 eV, a small sphere of it in water absorbs with its most prominent peak at 4.99 eV, where its cross-section for each volume is 167 μm² per μm³ and ε is −2.8 + 2.5i for the polarisation that absorbs most. The sphere's plasmon needs ε₁ near −3.5 and a small ε₂.", "The remaining notes are on the crystal's structure and ground state.", "Another structure of this formula, one built by analogy with a form of Mg₃Ag₇Al₂, in space group I4/mmm too but with its atoms arranged differently, lies 8 meV per atom below the crystal."]}, "run_times": {"this_property": ["r²SCAN single point with independent-particle optics (12 atoms, 288 k-points, 159 bands, k·p interpolation between the k-points): 2.1 min on 4 vCPUs (AMD EPYC)."]}}